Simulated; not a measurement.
{"formula": "HfTi6Sn", "space_group": "Amm2", "property": "a calculation that gave no result", "of": {"calculation": "magnetocrystalline anisotropy", "settings": {"functional": "r2SCAN", "self-consistent": false}}, "method": {"name": "magnetocrystalline anisotropy, for the crystal as relaxed in r²SCAN", "program": "dft"}, "notes": ["The remaining notes are on the crystal's structure and ground state.", "r²SCAN can give a metal moments that are too large, or that the real one lacks, and can choose the wrong order."], "structure": {"cell": {"a": 4.566, "b": 6.846, "c": 9.455}, "sites": [["Hf", "2a", 0, 0, 0], ["Ti", "2a", 0, 0, 0.4939], ["Ti", "2b", 0.5, 0, 0.7839], ["Ti", "4d", 0, 0.2208, 0.7452], ["Ti", "4e", 0.5, 0.2357, 0.52], ["Sn", "2b", 0.5, 0, 0.2624]], "relaxed_in": "r²SCAN", "starting_structure": "a calculated one from the Alexandria database"}, "ground_state": {"method": "r²SCAN", "program": "dft", "energy_above_hull_meV_per_atom": 74, "magnetic_order": "ferromagnetic"}, "notes_on_the_results": {"notes": ["The anisotropy is not settled, since the spins' response to spin–orbit coupling could not be solved."]}, "run_times": {"this_calculation": ["r²SCAN single point with force-theorem magnetic anisotropy, stopped by an error (8 atoms, 288 k-points, spin-polarised): 29 s on 16 vCPUs (AMD EPYC)."]}}